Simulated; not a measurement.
{"formula": "AgAlP2S6", "space_group": "Fdd2", "property": "point defect", "of": {"defect": "Al vacancy"}, "method": {"name": "HSE06 supercell at one k-point, with the atoms held where r²SCAN left them after a search in PBEsol, and corrected for its size", "program": "VASP 6.6.1, with our DFT code for the band gap and the permittivities, and pydefect 0.10.1 for the correction", "known_error": "This sort of defect wasn't checked systematically, but donors' levels deeper than 0.1 eV were 0.3 eV from measured ones on average, and anion vacancies' 0.5 eV; it binds localised holes less deeply than our study in r²SCAN, by up to 2 eV in the widest gaps."}, "notes": ["Charges from +3 to −3 were calculated, in a supercell of 60 atoms whose images lie 10.8 Å apart. There, at one mean-value k-point, away from Γ, VASP relaxed 27 defect structures with PBEsol, and then, with r²SCAN, the best at each charge that the defect held. A relaxation stops, often at its first step in the second functional, once it is predicted to gain under 4 meV more in the first or 8 meV in the second, and that gain is counted. One that runs out of steps may have up to 50 meV left. The size correction (after Kumagai and Oba) uses a static permittivity of 7.4 to 12.9 by axis.", "The remaining notes are on the crystal's structure and ground state.", "r²SCAN puts Cu's and Ag's filled d levels too high, so such a compound's gap is typically 0.6 to 1.1 eV too narrow, and can close."], "caution": "Some of these results are doubtful; see the notes after them.", "values": {"stable_charges": null, "transition_levels": null}, "structure": {"cell": {"a": 7.941, "b": 10.835, "c": 20.786}, "sites": [["Ag", "8a", 0, 0, 0], ["Al", "8a", 0, 0, 0.3304], ["P", "16b", 0.1132, 0.4408, 0.671], ["S", "16b", 0.0054, 0.2762, 0.8421], ["S", "16b", 0.0205, 0.2442, 0.5043], ["S", "16b", 0.0297, 0.265, 0.6643]], "relaxed_in": "r²SCAN", "starting_structure": "a guess, made by putting other elements into another crystal's structure, and relaxing or resizing it with learned potentials"}, "ground_state": {"method": "r²SCAN", "program": "our DFT code", "energy_above_hull_meV_per_atom": 0, "magnetic_order": "none"}, "notes_on_the_results": {"notes": ["VASP then ran HSE06 on eight of the defect's structures and on the perfect cell, with the atoms held. Those are the states that were stable in r²SCAN or might become so, and the hybrid hasn't tested any other charge. The valence-band top is the perfect cell's highest level, moved by r²SCAN's step from its k-point to the true top, and the gap of 3.2 eV is HSE06's by our DFT code.", "Its levels in HSE06 aren't settled, since not every run finished soundly.", "Counting from the valence-band top, the study from r²SCAN's energies, in the same gap, has (0/−3) at 1.09 eV. That study's energy at a charge of 0 isn't plain r²SCAN's, whose self-interaction tends to spread a carrier. The trapped hole's energy is taken from its orbital, as calculated in the same structure without that carrier. Not all of that study's levels are settled.", "These further numbers aren't settled. By HSE06's own states, at +3, +2, 0, −1, −2 and −3, (+2/0) lies 0.15 eV above the valence-band top, (0/−1) lies 0.86 eV above the valence-band top, (−1/−2) lies 1.09 eV above the valence-band top and (−2/−3) lies 1.25 eV above the valence-band top.", "The remaining notes are on the crystal's structure and ground state.", "Only estimates put some other structures of this formula higher, so one may still be lower. They rest on stored DFT results in our DFT code's r²SCAN+rVV10, shifted by a fit to the scale of our DFT code's r²SCAN. Only the shift depends on structures that a learned potential relaxed."]}, "run_times": {"this_property": ["Our DFT code, r²SCAN single point (20 atoms, 32 k-points): 20 s on 4 vCPUs (Intel Xeon).", "Our DFT code, HSE06 single point with band energies (20 atoms, 32 k-points, bands at 1 k-point): 3.0 min on 16 vCPUs (Intel Xeon).", "Our DFT code, r²SCAN single point with band energies (20 atoms, 63 k-points, bands at 4 k-points): 21 s on 4 vCPUs (Intel Xeon).", "Our DFT code, r²SCAN DFPT Γ-point phonons, permittivity and Born charges with their ground state (20 atoms, 32 k-points, further k-points of its own for the field's response): 69 s on 16 vCPUs (Intel Xeon).", "pydefect, finite-size charge corrections, 56 runs: 2 to 5 s each on 4 vCPUs (AMD EPYC), summing to 2.8 min.", "Its runs, timed or not, include those on the perfect crystal, and the semilocal search for the defect's structures."]}}